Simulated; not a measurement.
{"material": "amorphous MgSiO₃ on GaN", "family": "amorphous insulators on GaN and silicon carbide", "design": {"channel": "GaN", "host": "Si", "guest": "Mg", "share": 0.5, "nitrogen": 0}, "what": "one periodic stack of amorphous MgSiO₃ and GaN(0001), with two interfaces", "formula": "Ga120Mg26H18N120O87Si26", "method": "Quenched from the melt with the learned potential PET-MAD, and partly relaxed in r²SCAN with the channel's inner planes held. The barriers use this stack's line-up, HSE06 edges for the channel, and dielectric-dependent PBE0 edges for the vibrating glass. The channel is two mirrored halves, whose backs are capped with hydrogen and face each other across a gap.", "check_against_measurements": {"summary": "Barriers for holes were compared with 18 photoemission values from three groups, mostly of simple oxides on GaN. A change of insulator within one group's values was 0.63 eV off, against 1.03 eV for predicting no change, but among the metal oxides alone it was hardly better than predicting no change. Barriers for electrons failed the same check (1.6 eV off, no better than no change), and oxynitrides, the interface's own dipole and the other properties are unchecked.", "properties": {"barrier for holes": {"bar": "missed, with an error in a change of 0.63 eV, where 0.5 was allowed and predicting no change gives 1.03", "least_change_taken_as_resolved": "0.65 eV"}}, "failed": {"barrier for electrons": "an error in a change of 1.63 eV, against a bar of 0.50 and 1.60 for predicting no change"}}, "known_limit": "Against 12 measured cases on GaN and SiC, ten of this method's conduction edges were within about 0.8 eV, as often high as low. MgO's was about 3 eV too low, and that of an oxide of Al and Ti 1.5 eV too high. So a change in the barrier for electrons between insulators was no better than predicting none.", "caveats": ["By our own rule, a cell is partly crystallised if its cations' strongest Bragg peak is over half a perfect crystal's. Glassy ones have 0.15 to 0.4 of it, and some lie between.", "The hybrid's gaps of these glasses can miss those of real films by about 2 eV either way. Silica's is 9.9 eV against a measured 8.9 (Afanas'ev and Stesmans, 2000), and MgO's barriers on GaN are 2.3 eV for holes and 0.1 for electrons, against a measured 1.2 and 2.8 (Supardan and colleagues, 2019)."], "against_photoemission": "This very pair wasn't compared. In the check's MgO on GaN, the insulator's conduction edge over the channel's valence edge is 2.91 eV below one group's measured value, and the barrier for holes is 1.12 eV above one group's measured value. In the check's SiO₂ on GaN, the barrier for holes is within 0.1 eV of the median of 2 series of measurements (whose values span 1.2 eV). This design may miss by another amount.", "quench_ps": 13.8, "partly_crystallised": false, "strongest_bragg_peak_of_the_cations": 0.193, "barriers_ev": {"electrons": 2.637, "holes": 2.069}, "r2scan_gap_at_one_k_point_ev": 1.846, "largest_force_left_ev_angstrom": 0.05, "structure_from_learned_potential": {"lattice_angstrom": [[9.567, 5.524, 0.0], [-9.567, 5.524, 0.0], [0.0, 0.0, 46.98]], "sites_fractional": [["Ga", 0.9921, 0.4938, 0.5983], ["Ga", 0.1688, 0.832, 0.5975], ["Ga", 0.0088, 0.0038, 0.5995], ["Ga", 0.1685, 0.3324, 0.5922], ["Ga", 0.3299, 0.6604, 0.5988], ["Ga", 0.3389, 0.1651, 0.5961], ["Ga", 0.4935, 0.4913, 0.5994], ["Ga", 0.672, 0.8336, 0.5932], ["Ga", 0.5006, 0.9998, 0.591], ["Ga", 0.6727, 0.3396, 0.5993], ["Ga", 0.837, 0.6727, 0.5996], ["Ga", 0.8401, 0.1885, 0.5982], ["N", 0.1661, 0.6648, 0.5842], ["N", 0.3337, 0.9962, 0.5822], ["N", 0.1724, 0.1641, 0.5824], ["N", 0.3375, 0.5016, 0.5826], ["N", 0.502, 0.832, 0.585], ["N", 0.5034, 0.3327, 0.5838], ["N", 0.6625, 0.6633, 0.5844], ["N", 0.8376, 0.0091, 0.5875], ["N", 0.6645, 0.1677, 0.5838], ["N", 0.8326, 0.5064, 0.5833], ["N", 0.0045, 0.8377, 0.5845], ["N", 0.005, 0.3375, 0.5808], ["Ga", 0.1657, 0.6656, 0.5428], ["Ga", 0.3315, 0.9994, 0.5408], ["Ga", 0.1674, 0.1656, 0.5414], ["Ga", 0.335, 0.5008, 0.5417], ["Ga", 0.4988, 0.8312, 0.5413], ["Ga", 0.5011, 0.3338, 0.5425], ["Ga", 0.6661, 0.6638, 0.5422], ["Ga", 0.836, 0.0031, 0.5425], ["Ga", 0.6678, 0.1692, 0.5416], ["Ga", 0.8336, 0.5012, 0.5425], ["Ga", 0.0003, 0.8332, 0.5427], ["Ga", 0.0006, 0.335, 0.5407], ["N", 0.0, 0.5, 0.5283], ["N", 0.1667, 0.8333, 0.5283], ["N", 0.0, 0.0, 0.5283], ["N", 0.1667, 0.3333, 0.5283], ["N", 0.3333, 0.6667, 0.5283], ["N", 0.3333, 0.1667, 0.5283], ["N", 0.5, 0.5, 0.5283], ["N", 0.6667, 0.8333, 0.5283], ["N", 0.5, 0.0, 0.5283], ["N", 0.6667, 0.3333, 0.5283], ["N", 0.8333, 0.6667, 0.5283], ["N", 0.8333, 0.1667, 0.5283], ["Ga", 0.0, 0.5, 0.4867], ["Ga", 0.1667, 0.8333, 0.4867], ["Ga", 0.0, 0.0, 0.4867], ["Ga", 0.1667, 0.3333, 0.4867], ["Ga", 0.3333, 0.6667, 0.4867], ["Ga", 0.3333, 0.1667, 0.4867], ["Ga", 0.5, 0.5, 0.4867], ["Ga", 0.6667, 0.8333, 0.4867], ["Ga", 0.5, 0.0, 0.4867], ["Ga", 0.6667, 0.3333, 0.4867], ["Ga", 0.8333, 0.6667, 0.4867], ["Ga", 0.8333, 0.1667, 0.4867], ["N", 0.1667, 0.6667, 0.473], ["N", 0.3333, 1.0, 0.473], ["N", 0.1667, 0.1667, 0.473], ["N", 0.3333, 0.5, 0.473], ["N", 0.5, 0.8333, 0.473], ["N", 0.5, 0.3333, 0.473], ["N", 0.6667, 0.6667, 0.473], ["N", 0.8333, 1.0, 0.473], ["N", 0.6667, 0.1667, 0.473], ["N", 0.8333, 0.5, 0.473], ["N", 0.0, 0.8333, 0.473], ["N", 1.0, 0.3333, 0.473], ["Ga", 0.1667, 0.6667, 0.4314], ["Ga", 0.3333, 1.0, 0.4314], ["Ga", 0.1667, 0.1667, 0.4314], ["Ga", 0.3333, 0.5, 0.4314], ["Ga", 0.5, 0.8333, 0.4314], ["Ga", 0.5, 0.3333, 0.4314], ["Ga", 0.6667, 0.6667, 0.4314], ["Ga", 0.8333, 1.0, 0.4314], ["Ga", 0.6667, 0.1667, 0.4314], ["Ga", 0.8333, 0.5, 0.4314], ["Ga", 0.0, 0.8333, 0.4314], ["Ga", 1.0, 0.3333, 0.4314], ["N", 0.0, 0.5, 0.4178], ["N", 0.1667, 0.8333, 0.4178], ["N", 0.0, 0.0, 0.4178], ["N", 0.1667, 0.3333, 0.4178], ["N", 0.3333, 0.6667, 0.4178], ["N", 0.3333, 0.1667, 0.4178], ["N", 0.5, 0.5, 0.4178], ["N", 0.6667, 0.8333, 0.4178], ["N", 0.5, 0.0, 0.4178], ["N", 0.6667, 0.3333, 0.4178], ["N", 0.8333, 0.6667, 0.4178], ["N", 0.8333, 0.1667, 0.4178], ["Ga", 0.0, 0.5, 0.3761], ["Ga", 0.1667, 0.8333, 0.3761], ["Ga", 0.0, 0.0, 0.3761], ["Ga", 0.1667, 0.3333, 0.3761], ["Ga", 0.3333, 0.6667, 0.3761], ["Ga", 0.3333, 0.1667, 0.3761], ["Ga", 0.5, 0.5, 0.3761], ["Ga", 0.6667, 0.8333, 0.3761], ["Ga", 0.5, 0.0, 0.3761], ["Ga", 0.6667, 0.3333, 0.3761], ["Ga", 0.8333, 0.6667, 0.3761], ["Ga", 0.8333, 0.1667, 0.3761], ["N", 0.1667, 0.6667, 0.3625], ["N", 0.3333, 1.0, 0.3625], ["N", 0.1667, 0.1667, 0.3625], ["N", 0.3333, 0.5, 0.3625], ["N", 0.5, 0.8333, 0.3625], ["N", 0.5, 0.3333, 0.3625], ["N", 0.6667, 0.6667, 0.3625], ["N", 0.8333, 1.0, 0.3625], ["N", 0.6667, 0.1667, 0.3625], ["N", 0.8333, 0.5, 0.3625], ["N", 0.0, 0.8333, 0.3625], ["N", 1.0, 0.3333, 0.3625], ["H", 0.3333, 1.0, 0.3408], ["H", 0.1667, 0.1667, 0.3408], ["H", 0.3333, 0.5, 0.3408], ["H", 0.5, 0.8333, 0.3408], ["H", 0.6667, 0.6667, 0.3408], ["H", 0.6667, 0.1667, 0.3408], ["H", 0.8333, 0.5, 0.3408], ["H", 0.0, 0.8333, 0.3408], ["H", 1.0, 0.3333, 0.3408], ["Ga", 0.0037, 0.4921, 0.0016], ["Ga", 0.1607, 0.826, 0.9956], ["Ga", 0.0025, 0.9994, 0.0007], ["Ga", 0.1637, 0.3279, 0.9997], ["Ga", 0.3311, 0.6637, 0.9973], ["Ga", 0.3336, 0.1626, 0.0022], ["Ga", 0.5016, 0.4973, 0.0005], ["Ga", 0.6686, 0.8287, 0.0019], ["Ga", 0.4986, 0.9937, 0.9997], ["Ga", 0.6659, 0.329, 0.0036], ["Ga", 0.8314, 0.6562, 0.9982], ["Ga", 0.8311, 0.1669, 0.0011], ["N", 0.1694, 0.6677, 0.0133], ["N", 0.3296, 0.9929, 0.0118], ["N", 0.1687, 0.1646, 0.0142], ["N", 0.3318, 0.4964, 0.0119], ["N", 0.4995, 0.8284, 0.013], ["N", 0.4984, 0.3287, 0.0148], ["N", 0.6675, 0.6598, 0.0142], ["N", 0.8361, 0.0015, 0.0134], ["N", 0.6617, 0.1607, 0.0152], ["N", 0.8341, 0.4924, 0.0142], ["N", 0.9971, 0.83, 0.0127], ["N", 0.0004, 0.3244, 0.0152], ["Ga", 0.168, 0.6682, 0.0545], ["Ga", 0.332, 0.9976, 0.0545], ["Ga", 0.1665, 0.1666, 0.0556], ["Ga", 0.3329, 0.5002, 0.0544], ["Ga", 0.4994, 0.8323, 0.0548], ["Ga", 0.4997, 0.3331, 0.0561], ["Ga", 0.6676, 0.6655, 0.0553], ["Ga", 0.8343, 0.0007, 0.0552], ["Ga", 0.666, 0.1654, 0.0561], ["Ga", 0.8341, 0.5001, 0.0555], ["Ga", 0.0001, 0.8325, 0.0543], ["Ga", 0.0002, 0.3323, 0.0559], ["N", 0.0, 0.5, 0.0689], ["N", 0.1667, 0.8333, 0.0689], ["N", 0.0, 0.0, 0.0689], ["N", 0.1667, 0.3333, 0.0689], ["N", 0.3333, 0.6667, 0.0689], ["N", 0.3333, 0.1667, 0.0689], ["N", 0.5, 0.5, 0.0689], ["N", 0.6667, 0.8333, 0.0689], ["N", 0.5, 0.0, 0.0689], ["N", 0.6667, 0.3333, 0.0689], ["N", 0.8333, 0.6667, 0.0689], ["N", 0.8333, 0.1667, 0.0689], ["Ga", 0.0, 0.5, 0.1106], ["Ga", 0.1667, 0.8333, 0.1106], ["Ga", 0.0, 0.0, 0.1106], ["Ga", 0.1667, 0.3333, 0.1106], ["Ga", 0.3333, 0.6667, 0.1106], ["Ga", 0.3333, 0.1667, 0.1106], ["Ga", 0.5, 0.5, 0.1106], ["Ga", 0.6667, 0.8333, 0.1106], ["Ga", 0.5, 0.0, 0.1106], ["Ga", 0.6667, 0.3333, 0.1106], ["Ga", 0.8333, 0.6667, 0.1106], ["Ga", 0.8333, 0.1667, 0.1106], ["N", 0.1667, 0.6667, 0.1242], ["N", 0.3333, 1.0, 0.1242], ["N", 0.1667, 0.1667, 0.1242], ["N", 0.3333, 0.5, 0.1242], ["N", 0.5, 0.8333, 0.1242], ["N", 0.5, 0.3333, 0.1242], ["N", 0.6667, 0.6667, 0.1242], ["N", 0.8333, 1.0, 0.1242], ["N", 0.6667, 0.1667, 0.1242], ["N", 0.8333, 0.5, 0.1242], ["N", 0.0, 0.8333, 0.1242], ["N", 1.0, 0.3333, 0.1242], ["Ga", 0.1667, 0.6667, 0.1658], ["Ga", 0.3333, 1.0, 0.1658], ["Ga", 0.1667, 0.1667, 0.1658], ["Ga", 0.3333, 0.5, 0.1658], ["Ga", 0.5, 0.8333, 0.1658], ["Ga", 0.5, 0.3333, 0.1658], ["Ga", 0.6667, 0.6667, 0.1658], ["Ga", 0.8333, 1.0, 0.1658], ["Ga", 0.6667, 0.1667, 0.1658], ["Ga", 0.8333, 0.5, 0.1658], ["Ga", 0.0, 0.8333, 0.1658], ["Ga", 1.0, 0.3333, 0.1658], ["N", 0.0, 0.5, 0.1795], ["N", 0.1667, 0.8333, 0.1795], ["N", 0.0, 0.0, 0.1795], ["N", 0.1667, 0.3333, 0.1795], ["N", 0.3333, 0.6667, 0.1795], ["N", 0.3333, 0.1667, 0.1795], ["N", 0.5, 0.5, 0.1795], ["N", 0.6667, 0.8333, 0.1795], ["N", 0.5, 0.0, 0.1795], ["N", 0.6667, 0.3333, 0.1795], ["N", 0.8333, 0.6667, 0.1795], ["N", 0.8333, 0.1667, 0.1795], ["Ga", 0.0, 0.5, 0.2211], ["Ga", 0.1667, 0.8333, 0.2211], ["Ga", 0.0, 0.0, 0.2211], ["Ga", 0.1667, 0.3333, 0.2211], ["Ga", 0.3333, 0.6667, 0.2211], ["Ga", 0.3333, 0.1667, 0.2211], ["Ga", 0.5, 0.5, 0.2211], ["Ga", 0.6667, 0.8333, 0.2211], ["Ga", 0.5, 0.0, 0.2211], ["Ga", 0.6667, 0.3333, 0.2211], ["Ga", 0.8333, 0.6667, 0.2211], ["Ga", 0.8333, 0.1667, 0.2211], ["N", 0.1667, 0.6667, 0.2348], ["N", 0.3333, 1.0, 0.2348], ["N", 0.1667, 0.1667, 0.2348], ["N", 0.3333, 0.5, 0.2348], ["N", 0.5, 0.8333, 0.2348], ["N", 0.5, 0.3333, 0.2348], ["N", 0.6667, 0.6667, 0.2348], ["N", 0.8333, 1.0, 0.2348], ["N", 0.6667, 0.1667, 0.2348], ["N", 0.8333, 0.5, 0.2348], ["N", 0.0, 0.8333, 0.2348], ["N", 1.0, 0.3333, 0.2348], ["H", 0.3333, 1.0, 0.2565], ["H", 0.1667, 0.1667, 0.2565], ["H", 0.3333, 0.5, 0.2565], ["H", 0.5, 0.8333, 0.2565], ["H", 0.6667, 0.6667, 0.2565], ["H", 0.6667, 0.1667, 0.2565], ["H", 0.8333, 0.5, 0.2565], ["H", 0.0, 0.8333, 0.2565], ["H", 1.0, 0.3333, 0.2565], ["Si", 0.6572, 0.1645, 0.9505], ["Mg", 0.2314, 0.05, 0.7246], ["O", 0.9914, 0.846, 0.8829], ["Si", 0.2341, 0.7714, 0.714], ["O", 0.3667, 0.466, 0.7218], ["O", 0.6597, 0.9332, 0.6814], ["Mg", 0.4181, 0.4919, 0.7827], ["Si", 0.8564, 0.4241, 0.7643], ["O", 0.5458, 0.8816, 0.7954], ["O", 0.6188, 0.2908, 0.961], ["O", 0.6046, 0.325, 0.8496], ["O", 0.1447, 0.453, 0.8718], ["O", 0.8583, 0.3464, 0.6787], ["Si", 0.8235, 0.7287, 0.8878], ["Mg", 0.1397, 0.0384, 0.8782], ["O", 0.354, 0.6786, 0.9587], ["Mg", 0.7227, 0.3918, 0.7019], ["Si", 0.3775, 0.643, 0.9269], ["O", 0.0404, 0.48, 0.9653], ["O", 0.8103, 0.7947, 0.9191], ["O", 0.7653, 0.3235, 0.7367], ["Mg", 0.1977, 0.5803, 0.8298], ["Si", 0.4585, 0.3885, 0.727], ["O", 0.5971, 0.1079, 0.7066], ["O", 0.1344, 0.8124, 0.9572], ["O", 0.0667, 0.0654, 0.7424], ["O", 0.7465, 0.3852, 0.7909], ["O", 0.465, 0.4604, 0.861], ["O", 0.0539, 0.0197, 0.9599], ["O", 0.8206, 0.9452, 0.8299], ["O", 0.4684, 0.9863, 0.6574], ["O", 0.8109, 0.5797, 0.8917], ["Si", 0.8432, 0.4372, 0.6507], ["O", 0.1377, 0.4698, 0.676], ["Mg", 0.5538, 0.0535, 0.8014], ["O", 0.9229, 0.7548, 0.8193], ["Mg", 0.3032, 0.4734, 0.6551], ["O", 0.3212, 0.6438, 0.6368], ["O", 0.6482, 0.7932, 0.7275], ["O", 0.989, 0.5644, 0.6356], ["Mg", 0.3712, 0.3828, 0.8976], ["O", 0.7196, 0.7363, 0.8656], ["Mg", 0.0463, 0.7716, 0.85], ["O", 0.1312, 0.742, 0.6875], ["Si", 0.7007, 0.815, 0.6945], ["O", 0.8228, 0.5468, 0.6758], ["O", 0.915, 0.5886, 0.7603], ["Si", 0.1781, 0.1653, 0.9461], ["Mg", 0.9271, 0.0766, 0.716], ["O", 0.5437, 0.7183, 0.9196], ["O", 0.0399, 0.4065, 0.818], ["O", 0.7616, 0.0647, 0.7426], ["O", 0.2531, 0.7156, 0.7952], ["O", 0.4661, 0.4558, 0.6381], ["Si", 0.502, 0.3332, 0.9478], ["O", 0.7359, 0.1381, 0.8212], ["O", 0.87, 0.8832, 0.6932], ["Mg", 0.0846, 0.3925, 0.935], ["Mg", 0.4456, 0.6722, 0.7243], ["Mg", 0.7169, 0.5543, 0.7845], ["O", 0.4991, 0.3991, 0.8065], ["O", 0.0555, 0.0411, 0.6374], ["Mg", 0.6592, 0.5621, 0.6569], ["O", 0.1464, 0.2825, 0.96], ["O", 0.6742, 0.6943, 0.8033], ["Si", 0.6939, 0.8278, 0.9323], ["Si", 0.7746, 0.1135, 0.9033], ["O", 0.715, 0.824, 0.9654], ["Mg", 0.126, 0.701, 0.7644], ["Mg", 0.1768, 0.4351, 0.735], ["Si", 0.1024, 0.1889, 0.6528], ["O", 0.1511, 0.3185, 0.6303], ["O", 0.1451, 0.6742, 0.859], ["O", 0.2915, 0.0413, 0.6846], ["Mg", 0.5596, 0.6461, 0.8424], ["O", 0.9916, 0.1716, 0.7878], ["Si", 0.4076, 0.7295, 0.7936], ["O", 0.806, 0.2027, 0.9636], ["Mg", 0.9663, 0.8264, 0.9459], ["Si", 0.4777, 0.3509, 0.84], ["Si", 0.8099, 0.076, 0.8416], ["Si", 0.0608, 0.3405, 0.7896], ["Mg", 0.0139, 0.6147, 0.9456], ["O", 0.8524, 0.3188, 0.6251], ["O", 0.3387, 0.1998, 0.9594], ["O", 0.3962, 0.627, 0.8206], ["O", 0.52, 0.4708, 0.9624], ["Si", 0.2661, 0.0774, 0.8211], ["O", 0.1542, 0.0636, 0.7964], ["O", 0.3178, 0.7008, 0.9008], ["O", 0.5269, 0.021, 0.9608], ["O", 0.8246, 0.7187, 0.6358], ["O", 0.4046, 0.8304, 0.7041], ["Si", 0.6744, 0.1435, 0.7383], ["O", 0.9657, 0.1806, 0.6689], ["O", 0.0095, 0.2864, 0.7169], ["Mg", 0.9458, 0.76, 0.671], ["O", 0.7443, 0.9892, 0.9243], ["O", 0.567, 0.123, 0.7629], ["Si", 0.5351, 0.9655, 0.6869], ["O", 0.194, 0.9615, 0.8452], ["O", 0.538, 0.3797, 0.6978], ["O", 0.2151, 0.4038, 0.776], ["O", 0.2147, 0.8674, 0.7378], ["O", 0.4051, 0.1002, 0.8054], ["O", 0.9833, 0.3919, 0.7662], ["O", 0.6002, 0.6712, 0.6789], ["O", 0.374, 0.1396, 0.6341], ["Si", 0.829, 0.8222, 0.812], ["O", 0.2096, 0.8598, 0.6366], ["Si", 0.0317, 0.0571, 0.7759], ["Mg", 0.6796, 0.8754, 0.7651], ["O", 0.0507, 0.5391, 0.9118], ["O", 0.21, 0.6325, 0.7316], ["Mg", 0.168, 0.6489, 0.6562], ["O", 0.5125, 0.3363, 0.9139], ["O", 0.9703, 0.1915, 0.8516], ["O", 0.1958, 0.1692, 0.9117], ["O", 0.5675, 0.4673, 0.754], ["O", 0.8808, 0.9074, 0.7804], ["O", 0.942, 0.2412, 0.9035], ["Mg", 0.4921, 0.2512, 0.7745], ["Mg", 0.4133, 0.281, 0.6645], ["Mg", 0.7703, 0.3284, 0.8295], ["O", 0.8587, 0.6376, 0.961], ["O", 0.3718, 0.2306, 0.7405], ["Si", 0.3237, 0.9989, 0.6543], ["O", 0.444, 0.6675, 0.7658], ["O", 0.3157, 0.2152, 0.8425], ["O", 0.7253, 0.0453, 0.8721], ["Mg", 0.6984, 0.3814, 0.8883], ["O", 0.6819, 0.3899, 0.638], ["O", 0.2976, 0.4763, 0.9208], ["Si", 0.1637, 0.6028, 0.8872], ["Si", 0.9971, 0.3289, 0.6848], ["Si", 0.9836, 0.3221, 0.8708], ["O", 0.8594, 0.3559, 0.8662], ["O", 0.2335, 0.2582, 0.6741], ["O", 0.6824, 0.185, 0.9153]]}, "structure_after_r2scan": {"lattice_angstrom": [[9.567, 5.524, 0.0], [-9.567, 5.524, 0.0], [0.0, 0.0, 46.98]], "sites_fractional": [["Ga", 0.9899, 0.4947, 0.5986], ["Ga", 0.1673, 0.8331, 0.5975], ["Ga", 0.0067, 0.005, 0.5997], ["Ga", 0.1669, 0.3332, 0.5925], ["Ga", 0.3282, 0.6615, 0.5989], ["Ga", 0.3371, 0.1661, 0.5958], ["Ga", 0.4911, 0.4921, 0.5994], ["Ga", 0.6715, 0.8339, 0.5935], ["Ga", 0.4997, 0.0004, 0.5919], ["Ga", 0.6702, 0.341, 0.5991], ["Ga", 0.8353, 0.6739, 0.5997], ["Ga", 0.8384, 0.1903, 0.5986], ["N", 0.1644, 0.6659, 0.5842], ["N", 0.3332, 0.9974, 0.5823], ["N", 0.1707, 0.1651, 0.5825], ["N", 0.3355, 0.5023, 0.5827], ["N", 0.5012, 0.8328, 0.5849], ["N", 0.5014, 0.3337, 0.5836], ["N", 0.6608, 0.6633, 0.5842], ["N", 0.8363, 0.0103, 0.5873], ["N", 0.6632, 0.1689, 0.5839], ["N", 0.8313, 0.507, 0.5832], ["N", 0.0032, 0.839, 0.5845], ["N", 0.0038, 0.3384, 0.581], ["Ga", 0.1655, 0.6657, 0.5429], ["Ga", 0.3316, 0.9994, 0.541], ["Ga", 0.1672, 0.1659, 0.5416], ["Ga", 0.3349, 0.501, 0.5419], ["Ga", 0.4988, 0.8315, 0.5416], ["Ga", 0.5009, 0.3341, 0.5425], ["Ga", 0.6658, 0.6638, 0.5424], ["Ga", 0.8358, 0.0034, 0.5428], ["Ga", 0.6675, 0.169, 0.5418], ["Ga", 0.8335, 0.5014, 0.5426], ["Ga", 0.0001, 0.8335, 0.5429], ["Ga", 0.0006, 0.3351, 0.5409], ["N", 0.0, 0.5, 0.5283], ["N", 0.1667, 0.8333, 0.5283], ["N", 0.0, 0.0, 0.5283], ["N", 0.1667, 0.3333, 0.5283], ["N", 0.3333, 0.6667, 0.5283], ["N", 0.3333, 0.1667, 0.5283], ["N", 0.5, 0.5, 0.5283], ["N", 0.6667, 0.8333, 0.5283], ["N", 0.5, 0.0, 0.5283], ["N", 0.6667, 0.3333, 0.5283], ["N", 0.8333, 0.6667, 0.5283], ["N", 0.8333, 0.1667, 0.5283], ["Ga", 0.0, 0.5, 0.4867], ["Ga", 0.1667, 0.8333, 0.4867], ["Ga", 0.0, 0.0, 0.4867], ["Ga", 0.1667, 0.3333, 0.4867], ["Ga", 0.3333, 0.6667, 0.4867], ["Ga", 0.3333, 0.1667, 0.4867], ["Ga", 0.5, 0.5, 0.4867], ["Ga", 0.6667, 0.8333, 0.4867], ["Ga", 0.5, 0.0, 0.4867], ["Ga", 0.6667, 0.3333, 0.4867], ["Ga", 0.8333, 0.6667, 0.4867], ["Ga", 0.8333, 0.1667, 0.4867], ["N", 0.1667, 0.6667, 0.473], ["N", 0.3333, 1.0, 0.473], ["N", 0.1667, 0.1667, 0.473], ["N", 0.3333, 0.5, 0.473], ["N", 0.5, 0.8333, 0.473], ["N", 0.5, 0.3333, 0.473], ["N", 0.6667, 0.6667, 0.473], ["N", 0.8333, 1.0, 0.473], ["N", 0.6667, 0.1667, 0.473], ["N", 0.8333, 0.5, 0.473], ["N", 0.0, 0.8333, 0.473], ["N", 1.0, 0.3333, 0.473], ["Ga", 0.1667, 0.6667, 0.4314], ["Ga", 0.3333, 1.0, 0.4314], ["Ga", 0.1667, 0.1667, 0.4314], ["Ga", 0.3333, 0.5, 0.4314], ["Ga", 0.5, 0.8333, 0.4314], ["Ga", 0.5, 0.3333, 0.4314], ["Ga", 0.6667, 0.6667, 0.4314], ["Ga", 0.8333, 1.0, 0.4314], ["Ga", 0.6667, 0.1667, 0.4314], ["Ga", 0.8333, 0.5, 0.4314], ["Ga", 0.0, 0.8333, 0.4314], ["Ga", 1.0, 0.3333, 0.4314], ["N", 0.0, 0.5, 0.4178], ["N", 0.1667, 0.8333, 0.4178], ["N", 0.0, 0.0, 0.4178], ["N", 0.1667, 0.3333, 0.4178], ["N", 0.3333, 0.6667, 0.4178], ["N", 0.3333, 0.1667, 0.4178], ["N", 0.5, 0.5, 0.4178], ["N", 0.6667, 0.8333, 0.4178], ["N", 0.5, 0.0, 0.4178], ["N", 0.6667, 0.3333, 0.4178], ["N", 0.8333, 0.6667, 0.4178], ["N", 0.8333, 0.1667, 0.4178], ["Ga", 0.0, 0.5, 0.3761], ["Ga", 0.1667, 0.8333, 0.3761], ["Ga", 0.0, 0.0, 0.3761], ["Ga", 0.1667, 0.3333, 0.3761], ["Ga", 0.3333, 0.6667, 0.3761], ["Ga", 0.3333, 0.1667, 0.3761], ["Ga", 0.5, 0.5, 0.3761], ["Ga", 0.6667, 0.8333, 0.3761], ["Ga", 0.5, 0.0, 0.3761], ["Ga", 0.6667, 0.3333, 0.3761], ["Ga", 0.8333, 0.6667, 0.3761], ["Ga", 0.8333, 0.1667, 0.3761], ["N", 0.1667, 0.6667, 0.3625], ["N", 0.3333, 1.0, 0.3625], ["N", 0.1667, 0.1667, 0.3625], ["N", 0.3333, 0.5, 0.3625], ["N", 0.5, 0.8333, 0.3625], ["N", 0.5, 0.3333, 0.3625], ["N", 0.6667, 0.6667, 0.3625], ["N", 0.8333, 1.0, 0.3625], ["N", 0.6667, 0.1667, 0.3625], ["N", 0.8333, 0.5, 0.3625], ["N", 0.0, 0.8333, 0.3625], ["N", 1.0, 0.3333, 0.3625], ["H", 0.3333, 1.0, 0.3408], ["H", 0.1667, 0.1667, 0.3408], ["H", 0.3333, 0.5, 0.3408], ["H", 0.5, 0.8333, 0.3408], ["H", 0.6667, 0.6667, 0.3408], ["H", 0.6667, 0.1667, 0.3408], ["H", 0.8333, 0.5, 0.3408], ["H", 0.0, 0.8333, 0.3408], ["H", 1.0, 0.3333, 0.3408], ["Ga", 0.0036, 0.4944, 0.0018], ["Ga", 0.1605, 0.8283, 0.9957], ["Ga", 0.0027, 0.0022, 0.0005], ["Ga", 0.1633, 0.3304, 0.9997], ["Ga", 0.3308, 0.6662, 0.9974], ["Ga", 0.3337, 0.1654, 0.0021], ["Ga", 0.5015, 0.5001, 0.0006], ["Ga", 0.6687, 0.8313, 0.0018], ["Ga", 0.4983, 0.9959, 0.9996], ["Ga", 0.6655, 0.3312, 0.0036], ["Ga", 0.8313, 0.6591, 0.9983], ["Ga", 0.8305, 0.1695, 0.001], ["N", 0.1694, 0.67, 0.0134], ["N", 0.3297, 0.9957, 0.0118], ["N", 0.169, 0.1672, 0.0141], ["N", 0.3316, 0.4987, 0.0119], ["N", 0.4997, 0.8308, 0.013], ["N", 0.4985, 0.331, 0.0148], ["N", 0.6675, 0.6626, 0.0143], ["N", 0.8365, 0.0042, 0.0133], ["N", 0.6614, 0.1631, 0.0152], ["N", 0.8338, 0.4947, 0.0142], ["N", 0.9973, 0.8329, 0.0128], ["N", 0.0001, 0.3264, 0.0152], ["Ga", 0.1681, 0.6685, 0.0545], ["Ga", 0.332, 0.998, 0.0544], ["Ga", 0.1665, 0.167, 0.0556], ["Ga", 0.3328, 0.5005, 0.0544], ["Ga", 0.4993, 0.8326, 0.0547], ["Ga", 0.4997, 0.3333, 0.0561], ["Ga", 0.6676, 0.6659, 0.0553], ["Ga", 0.8344, 0.0012, 0.0551], ["Ga", 0.6659, 0.1658, 0.056], ["Ga", 0.834, 0.5003, 0.0555], ["Ga", 0.9999, 0.8329, 0.0543], ["Ga", 0.0001, 0.3324, 0.0559], ["N", 0.0, 0.5, 0.0689], ["N", 0.1667, 0.8333, 0.0689], ["N", 0.0, 0.0, 0.0689], ["N", 0.1667, 0.3333, 0.0689], ["N", 0.3333, 0.6667, 0.0689], ["N", 0.3333, 0.1667, 0.0689], ["N", 0.5, 0.5, 0.0689], ["N", 0.6667, 0.8333, 0.0689], ["N", 0.5, 0.0, 0.0689], ["N", 0.6667, 0.3333, 0.0689], ["N", 0.8333, 0.6667, 0.0689], ["N", 0.8333, 0.1667, 0.0689], ["Ga", 0.0, 0.5, 0.1106], ["Ga", 0.1667, 0.8333, 0.1106], ["Ga", 0.0, 0.0, 0.1106], ["Ga", 0.1667, 0.3333, 0.1106], ["Ga", 0.3333, 0.6667, 0.1106], ["Ga", 0.3333, 0.1667, 0.1106], ["Ga", 0.5, 0.5, 0.1106], ["Ga", 0.6667, 0.8333, 0.1106], ["Ga", 0.5, 0.0, 0.1106], ["Ga", 0.6667, 0.3333, 0.1106], ["Ga", 0.8333, 0.6667, 0.1106], ["Ga", 0.8333, 0.1667, 0.1106], ["N", 0.1667, 0.6667, 0.1242], ["N", 0.3333, 1.0, 0.1242], ["N", 0.1667, 0.1667, 0.1242], ["N", 0.3333, 0.5, 0.1242], ["N", 0.5, 0.8333, 0.1242], ["N", 0.5, 0.3333, 0.1242], ["N", 0.6667, 0.6667, 0.1242], ["N", 0.8333, 1.0, 0.1242], ["N", 0.6667, 0.1667, 0.1242], ["N", 0.8333, 0.5, 0.1242], ["N", 0.0, 0.8333, 0.1242], ["N", 1.0, 0.3333, 0.1242], ["Ga", 0.1667, 0.6667, 0.1658], ["Ga", 0.3333, 1.0, 0.1658], ["Ga", 0.1667, 0.1667, 0.1658], ["Ga", 0.3333, 0.5, 0.1658], ["Ga", 0.5, 0.8333, 0.1658], ["Ga", 0.5, 0.3333, 0.1658], ["Ga", 0.6667, 0.6667, 0.1658], ["Ga", 0.8333, 1.0, 0.1658], ["Ga", 0.6667, 0.1667, 0.1658], ["Ga", 0.8333, 0.5, 0.1658], ["Ga", 0.0, 0.8333, 0.1658], ["Ga", 1.0, 0.3333, 0.1658], ["N", 0.0, 0.5, 0.1795], ["N", 0.1667, 0.8333, 0.1795], ["N", 0.0, 0.0, 0.1795], ["N", 0.1667, 0.3333, 0.1795], ["N", 0.3333, 0.6667, 0.1795], ["N", 0.3333, 0.1667, 0.1795], ["N", 0.5, 0.5, 0.1795], ["N", 0.6667, 0.8333, 0.1795], ["N", 0.5, 0.0, 0.1795], ["N", 0.6667, 0.3333, 0.1795], ["N", 0.8333, 0.6667, 0.1795], ["N", 0.8333, 0.1667, 0.1795], ["Ga", 0.0, 0.5, 0.2211], ["Ga", 0.1667, 0.8333, 0.2211], ["Ga", 0.0, 0.0, 0.2211], ["Ga", 0.1667, 0.3333, 0.2211], ["Ga", 0.3333, 0.6667, 0.2211], ["Ga", 0.3333, 0.1667, 0.2211], ["Ga", 0.5, 0.5, 0.2211], ["Ga", 0.6667, 0.8333, 0.2211], ["Ga", 0.5, 0.0, 0.2211], ["Ga", 0.6667, 0.3333, 0.2211], ["Ga", 0.8333, 0.6667, 0.2211], ["Ga", 0.8333, 0.1667, 0.2211], ["N", 0.1667, 0.6667, 0.2348], ["N", 0.3333, 1.0, 0.2348], ["N", 0.1667, 0.1667, 0.2348], ["N", 0.3333, 0.5, 0.2348], ["N", 0.5, 0.8333, 0.2348], ["N", 0.5, 0.3333, 0.2348], ["N", 0.6667, 0.6667, 0.2348], ["N", 0.8333, 1.0, 0.2348], ["N", 0.6667, 0.1667, 0.2348], ["N", 0.8333, 0.5, 0.2348], ["N", 0.0, 0.8333, 0.2348], ["N", 1.0, 0.3333, 0.2348], ["H", 0.3333, 1.0, 0.2565], ["H", 0.1667, 0.1667, 0.2565], ["H", 0.3333, 0.5, 0.2565], ["H", 0.5, 0.8333, 0.2565], ["H", 0.6667, 0.6667, 0.2565], ["H", 0.6667, 0.1667, 0.2565], ["H", 0.8333, 0.5, 0.2565], ["H", 0.0, 0.8333, 0.2565], ["H", 1.0, 0.3333, 0.2565], ["Si", 0.6551, 0.1682, 0.9504], ["Mg", 0.224, 0.0559, 0.7243], ["O", 0.9888, 0.8593, 0.8826], ["Si", 0.2276, 0.7777, 0.7137], ["O", 0.3603, 0.472, 0.7215], ["O", 0.6518, 0.9365, 0.6805], ["Mg", 0.4091, 0.4957, 0.7828], ["Si", 0.8501, 0.4298, 0.7641], ["O", 0.5388, 0.8877, 0.795], ["O", 0.6163, 0.2941, 0.961], ["O", 0.5989, 0.3321, 0.8493], ["O", 0.1396, 0.4576, 0.8716], ["O", 0.8539, 0.3521, 0.6788], ["Si", 0.8215, 0.74, 0.8871], ["Mg", 0.1454, 0.0473, 0.8781], ["O", 0.35, 0.6848, 0.9588], ["Mg", 0.7177, 0.3994, 0.702], ["Si", 0.3739, 0.6492, 0.927], ["O", 0.0385, 0.4827, 0.9654], ["O", 0.8066, 0.7981, 0.9191], ["O", 0.7587, 0.3292, 0.7365], ["Mg", 0.1915, 0.5868, 0.8296], ["Si", 0.4517, 0.3942, 0.7267], ["O", 0.5928, 0.1138, 0.706], ["O", 0.1316, 0.8149, 0.9574], ["O", 0.0596, 0.07, 0.7428], ["O", 0.7403, 0.3913, 0.7906], ["O", 0.4596, 0.4663, 0.8607], ["O", 0.055, 0.0242, 0.9598], ["O", 0.8107, 0.9504, 0.8294], ["O", 0.4665, 0.9942, 0.6564], ["O", 0.8135, 0.5923, 0.8898], ["Si", 0.8398, 0.4412, 0.6506], ["O", 0.1328, 0.4741, 0.6759], ["Mg", 0.5468, 0.0595, 0.8009], ["O", 0.9184, 0.7637, 0.8199], ["Mg", 0.3017, 0.4796, 0.6558], ["O", 0.3172, 0.6474, 0.6368], ["O", 0.6379, 0.8003, 0.7271], ["O", 0.9848, 0.5696, 0.6354], ["Mg", 0.3683, 0.3893, 0.8976], ["O", 0.7139, 0.7465, 0.8658], ["Mg", 0.0418, 0.778, 0.8503], ["O", 0.1224, 0.7449, 0.6875], ["Si", 0.6927, 0.8194, 0.6943], ["O", 0.8169, 0.5507, 0.6754], ["O", 0.9109, 0.5942, 0.7597], ["Si", 0.1778, 0.1705, 0.946], ["Mg", 0.92, 0.0803, 0.7167], ["O", 0.5402, 0.7251, 0.9199], ["O", 0.0333, 0.4133, 0.8179], ["O", 0.7561, 0.072, 0.7426], ["O", 0.2471, 0.7217, 0.795], ["O", 0.462, 0.4582, 0.6382], ["Si", 0.5012, 0.3383, 0.9475], ["O", 0.7284, 0.1447, 0.8209], ["O", 0.8622, 0.8884, 0.6934], ["Mg", 0.081, 0.3955, 0.9349], ["Mg", 0.4351, 0.6778, 0.7248], ["Mg", 0.7057, 0.5571, 0.7845], ["O", 0.4917, 0.4041, 0.8062], ["O", 0.0498, 0.0439, 0.6376], ["Mg", 0.6538, 0.5654, 0.6568], ["O", 0.1449, 0.2864, 0.9601], ["O", 0.6676, 0.6982, 0.8038], ["Si", 0.6916, 0.8334, 0.9322], ["Si", 0.7702, 0.1179, 0.9028], ["O", 0.7141, 0.8297, 0.9653], ["Mg", 0.1208, 0.7088, 0.7643], ["Mg", 0.1695, 0.4395, 0.7348], ["Si", 0.0978, 0.192, 0.6531], ["O", 0.1538, 0.3229, 0.6307], ["O", 0.1395, 0.6793, 0.8594], ["O", 0.2888, 0.0448, 0.6844], ["Mg", 0.5539, 0.6533, 0.8426], ["O", 0.9847, 0.1761, 0.7884], ["Si", 0.4013, 0.7351, 0.7937], ["O", 0.8037, 0.2067, 0.9637], ["Mg", 0.9644, 0.8306, 0.9455], ["Si", 0.4714, 0.3564, 0.8397], ["Si", 0.8026, 0.0824, 0.8411], ["Si", 0.053, 0.3451, 0.7896], ["Mg", 0.0114, 0.6173, 0.9458], ["O", 0.8545, 0.3235, 0.6254], ["O", 0.3382, 0.205, 0.9593], ["O", 0.3901, 0.6337, 0.8208], ["O", 0.5195, 0.4749, 0.9625], ["Si", 0.2608, 0.0825, 0.8209], ["O", 0.1464, 0.0672, 0.7968], ["O", 0.3126, 0.7054, 0.9011], ["O", 0.5254, 0.0247, 0.9608], ["O", 0.8186, 0.7222, 0.6355], ["O", 0.3971, 0.8384, 0.7032], ["Si", 0.6682, 0.1498, 0.7378], ["O", 0.9604, 0.1864, 0.6681], ["O", 0.0029, 0.2898, 0.7166], ["Mg", 0.9386, 0.7637, 0.6713], ["O", 0.7429, 0.9947, 0.924], ["O", 0.5593, 0.1278, 0.7623], ["Si", 0.5296, 0.9718, 0.6863], ["O", 0.1942, 0.9656, 0.845], ["O", 0.5321, 0.3849, 0.6977], ["O", 0.2069, 0.4079, 0.776], ["O", 0.2076, 0.8734, 0.7374], ["O", 0.3999, 0.1084, 0.805], ["O", 0.9743, 0.3938, 0.7661], ["O", 0.596, 0.6743, 0.6789], ["O", 0.3662, 0.1431, 0.634], ["Si", 0.8219, 0.8278, 0.8121], ["O", 0.2067, 0.8624, 0.6366], ["Si", 0.0244, 0.0618, 0.7763], ["Mg", 0.6729, 0.8834, 0.7648], ["O", 0.0458, 0.5415, 0.9119], ["O", 0.2077, 0.6402, 0.7314], ["Mg", 0.1636, 0.6537, 0.6562], ["O", 0.5118, 0.3445, 0.9137], ["O", 0.9631, 0.1979, 0.8508], ["O", 0.1966, 0.1774, 0.9116], ["O", 0.5612, 0.4721, 0.7535], ["O", 0.8737, 0.912, 0.7804], ["O", 0.9372, 0.246, 0.9028], ["Mg", 0.4854, 0.2564, 0.7738], ["Mg", 0.4056, 0.2817, 0.6649], ["Mg", 0.7639, 0.3348, 0.8293], ["O", 0.8564, 0.6414, 0.961], ["O", 0.364, 0.2364, 0.7401], ["Si", 0.3194, 0.003, 0.6539], ["O", 0.4368, 0.6709, 0.7661], ["O", 0.3092, 0.2199, 0.8425], ["O", 0.7188, 0.0506, 0.8717], ["Mg", 0.6977, 0.3941, 0.8873], ["O", 0.6795, 0.3925, 0.6375], ["O", 0.2947, 0.4821, 0.9211], ["Si", 0.1587, 0.6065, 0.8873], ["Si", 0.9917, 0.3329, 0.6846], ["Si", 0.9775, 0.328, 0.8702], ["O", 0.8542, 0.3633, 0.866], ["O", 0.2256, 0.257, 0.6752], ["O", 0.6786, 0.1886, 0.9155]]}, "definitions": "The barrier for holes is the channel's valence edge less the insulator's, and that for electrons is the insulator's conduction edge less the channel's. By our own rule, the glass's valence edge passes over one filled level for every 20 anions, which in oxides usually puts it 0.2 to 0.7 eV under the highest, and with nitrogen can put it further. Its conduction edge passes over up to as many empty levels that are spread over fewer than ten atoms.", "run_times": ["r²SCAN and HSE06 on the channel's crystal (4 atoms): 11 s on 16 vCPUs (Intel Xeon).", "melt, quench and vibrations of the glass with PET-MAD, 6 runs (120 atoms): 3,242 to 4,259 s each on 4 vCPUs (AMD EPYC).", "r²SCAN relaxation of the glass in the DFT code, 6 runs (120 atoms): 161 to 710 s each on 16 vCPUs (Intel Xeon).", "levels of the glass in the DFT code, once with HSE06 and twice with dielectric-dependent PBE0, 6 runs (120 atoms): 285 to 844 s each on 16 vCPUs (AMD EPYC, Intel Xeon).", "melt and quench of the insulator on the channel with PET-MAD, 10 runs (307 atoms): 911 to 2,134 s each on 16 vCPUs (AMD EPYC, Intel Xeon).", "r²SCAN relaxation of the stack in the DFT code, 10 runs (397 atoms): 292 to 1,177 s each on 16 vCPUs (AMD EPYC, Intel Xeon)."]}